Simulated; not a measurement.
{"formula": "InVSbO6", "space_group": "C2/c", "property": "relaxed structure and formation energy", "method": {"name": "r²SCAN+U (U = 1 eV on V)", "program": "dft", "known_error": "On oxides and halides with a U in our tests, it missed measured formation enthalpies by 0.03 eV per atom and volumes by 1% on average. Its competing phases and elements may have used any of our builds. Put on one zero, their energies agreed within 0.13 meV per atom in nine of ten, but about one magnetic run in fifty ended in another state."}, "notes": ["A learned potential took the relaxation's first steps, and DFT finished it. No distortion of lower symmetry was looked for, except any that an order of spins or orbitals brings, so the crystal may be unstable against one.", "The values with spin–orbit coupling rest on a further run, with no atom moved and the spins started along c. All the others leave it out.", "The hull is built from a list of measured and predicted phases of these elements, in the same method. Most of those were relaxed by a learned potential and then loosely by DFT, which in a few left the potential's cell as it was.", "The energies of the metals with a U, and of O₂, F₂ and Cl₂, each have a shift that is fitted to measured formation enthalpies.", "A label such as O1 counts that element's sites, in the structure's order.", "Our list of phases has no other structure of this formula, so none was compared.", "In our tests on six oxides and oxyhalides of Ti or V with one d electron, the gap in r²SCAN with a U was 0.1 to 0.7 eV too narrow in three, but about 0.8 too wide in the three whose measured gaps are only 0.1 to 0.2 eV.", "r²SCAN+U can choose the wrong magnetic order, or give one to a crystal that really has none.", "A U can give moments to a compound with one d electron that really has none, as it does the metal SrVO₃, and VO₂, whose ions really pair.", "With a U, an order of the d orbitals can distort a crystal far more than it really does."], "caution": "Some of these results are doubtful; see the notes after them.", "structure": {"cell": {"a": 5.045, "b": 8.99, "c": 9.161, "beta": 90.78}, "sites": [["In", "4a", 0, 0, 0], ["V", "4e", 0, 0.3369, 0.25], ["Sb", "4e", 0, 0.6628, 0.25], ["O", "8f", 0.144, 0.4945, 0.1349], ["O", "8f", 0.1727, 0.1744, 0.1332], ["O", "8f", 0.1871, 0.1798, 0.6366]], "relaxed_in": "r²SCAN+U (U = 1 eV on V)", "before_relaxation": {"source": "a calculated one from the Alexandria database", "space_group": "P-31c", "cell": {"a": 5.189, "c": 9.29}, "sites": [["In", "2b", 0, 0, 0], ["V", "2c", "1/3", "2/3", 0.25], ["Sb", "2d", "2/3", "1/3", 0.25], ["O", "12i", 0.0069, 0.3587, 0.135]]}}, "values": {"formation_energy_eV_per_atom": -1.989, "energy_above_hull_meV_per_atom": 52, "band_gap_eV": 1.1, "gap_is_direct": false, "least_direct_gap_eV": 1.2, "density_g_per_cm3": 6.13, "volume_Å3_per_atom": 11.54, "magnetic_order": "ferromagnetic", "kind_of_order_is_decided_in_this_method": false, "net_moment_μB_per_formula_unit": 1.0, "formation_energy_with_spin_orbit_eV_per_atom": -1.984, "band_gap_with_spin_orbit_eV": 1.1, "dimensions_of_bonding": 3, "is_polar": false, "nearest_neighbours_Å": {"V–O": 1.88, "Sb–O": 1.96, "In–O": 2.16}, "neighbours": {"In": "6 O (2 at 2.16, 2 at 2.19 and 2 at 2.24 Å) [InO₆ octahedron]", "V": "6 O (2 at 1.88, 2 at 1.91 and 2 at 2.02 Å) [VO₆ octahedron, angles 83 to 94°]", "Sb": "6 O (2 at 1.96, 2 at 1.99 and 2 at 2.00 Å) [SbO₆ octahedron, angles 81 to 95°]", "O1": "1 V at 1.91 Å, 1 Sb at 1.99 Å and 1 In at 2.19 Å", "O2": "1 Sb at 1.96 Å, 1 V at 2.02 Å and 1 In at 2.16 Å", "O3": "1 V at 1.88 Å, 1 Sb at 2.00 Å (V–O–Sb 100°) and 1 In at 2.24 Å"}, "shortest_distances_of_other_pairs_Å": {"V–Sb": 2.93, "In–Sb": 3.69, "In–V": 3.69}, "lowest_mixture_of_other_formulas": [{"formula": "InSbO4", "space_group": "P2_1/c", "share_of_atoms": 0.333, "formation_energy_eV_per_atom": -1.822, "structure_is_from": "Alexandria"}, {"formula": "InVO4", "space_group": "Cmcm", "share_of_atoms": 0.333, "formation_energy_eV_per_atom": -2.21, "structure_is_from": "the Materials Project"}, {"formula": "VSbO4", "space_group": "I4_1md", "share_of_atoms": 0.333, "formation_energy_eV_per_atom": -2.094, "structure_is_from": "the Materials Project"}], "energy_above_that_mixture_meV_per_atom": 52}, "notes_on_the_results": {"notes": ["The crystal's relaxation began in space group P-31c with 18 atoms in the primitive cell, and didn't keep that symmetry.", "Through its 6 O, In shares corners with 6 V and 6 Sb. Through its 6 O, V shares edges with 3 Sb, and corners with 6 In. Through its 6 O, Sb shares edges with 3 V, and corners with 6 In.", "The formation energy is relative to tetragonal In, V's fitted energy, rhombohedral Sb and O₂'s fitted energy.", "The magnetic order is undecided, since the lowest states are too close to rank with confidence.", "The gap depends on the order: in r²SCAN+U and on the same k-points, another state, with opposed spins and no net moment, has a gap that is 0.10 eV wider.", "Occupations of the d shells' natural orbitals, out of 1 for each spin, with U = 1 eV on V: V, majority 0.98, 0.36, 0.30, 0.22, 0.21 and minority 0.32, 0.29, 0.17, 0.16, 0.11.", "The electrons with a U may settle in several states, and this is the lowest that a search found in this cell. The orbitals with a U have less symmetry than the starting structure, and the atoms were free to follow.", "The band gap is indirect, from a point near k = (0.61, 0, −0.09) to the zone-boundary point k = (0.5, 0.5, −0.5). Both edges of the gap belong to the majority spin. The least direct gap within one spin lies at a point near k = (0.57, 0.01, 0.11). Here k is in the reciprocal axes of the conventional cell."]}, "run_times": {"relaxation_and_ground_state": ["The learned potential PET-OMat, first guess at the structure, which DFT may not use (18 atoms): 11 s on 4 vCPUs (AMD EPYC).", "r²SCAN+U single point (18 atoms, 48 k-points, spin-polarised): 21 s on 4 vCPUs (AMD EPYC).", "r²SCAN+U search for the lowest filling of the orbitals, 3 runs (18 atoms, 18 k-points, spin-polarised, light settings): 12 s to 3.9 min each on 4 vCPUs (AMD EPYC), summing to 5.6 min.", "r²SCAN+U single point, 13 runs (18 atoms): from 10 s (30 k-points, spin-polarised, light settings) to 47 s (48 k-points, spin-polarised) on 4 vCPUs (AMD EPYC), summing to 5.0 min.", "r²SCAN+U single point, 9 runs (spin-polarised, light settings): from 10 s (18 atoms, 80 k-points) to 37 s (36 atoms, 24 k-points) on 16 vCPUs, summing to 2.4 min.", "r²SCAN+U relaxation, 6 runs (spin-polarised): from 16 s (18 atoms, 180 k-points, 2 steps) to 74 s (36 atoms, 120 k-points, 2 steps) on 16 vCPUs (AMD EPYC), summing to 3.5 min.", "r²SCAN+U single point with band energies, 3 runs (18 atoms, 240 k-points, spin-polarised): from 18 s (bands at 34 k-points) to 23 s (bands at 52 k-points) on 16 vCPUs (AMD EPYC), summing to 64 s.", "r²SCAN+U single point with band energies (18 atoms, 32 k-points, bands at 17 k-points, spin-polarised): 23 s on 4 vCPUs (AMD EPYC).", "r²SCAN+U+SOC single point with band energies (18 atoms, 32 k-points, bands at 17 k-points): 58 s on 16 vCPUs (AMD EPYC).", "Together these used 2.9 vCPU-hours."]}}